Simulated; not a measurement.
{"formula": "Ag2(O2)F3", "space_group": "P-1", "property": "magnetic moments under pressure", "method": {"name": "r²SCAN, from cells of slightly less and more volume with the shape and atoms relaxed, at 0 K", "program": "dft", "known_error": "In our tests of r²SCAN on three strongly magnetic metals, the net moment's fall with pressure was within 12% of the measured one in two of them, but three times too small in YFe₂, and in 29 crystals whose d ln m/d ln V was 1 or more, another meta-GGA found no magnetic order in half, and typically differed by a factor of two in the rest."}, "notes": ["The remaining notes are on the crystal's structure and ground state.", "r²SCAN can give a metal moments that are too large, or that the real one lacks, and can choose the wrong order."], "caution": "Some of these results are doubtful; see the notes after them.", "structure": {"cell": {"a": 3.689, "b": 5.72, "c": 4.777, "alpha": 76.64, "beta": 83.76, "gamma": 84.52}, "sites": [["Ag", "2i", 0.331, 0.2935, 0.8474], ["O", "2i", 0.4013, 0.9382, 0.4577], ["F", "1a", 0, 0, 0], ["F", "2i", 0.2387, 0.4649, 0.2423]], "relaxed_in": "r²SCAN", "starting_structure": "a calculated one from the Alexandria database"}, "values": {"log_moment_slope_with_log_volume": null, "hydrostatic_bulk_modulus_GPa": null}, "ground_state": {"method": "r²SCAN", "program": "dft", "energy_above_hull_meV_per_atom": 77, "magnetic_order": "antiferromagnetic", "kind_of_order_is_decided_in_this_method": false}, "notes_on_the_results": {"notes": ["Under pressure the cell's shape doesn't follow smoothly, so the numbers that follow may be far off, and don't count as results. With 2% less and more volume (steps of 0.02 in ln V), and the shape and atoms relaxed, in the same magnetic order, the pressure changes by +0.71 and −0.48 GPa, which is a bulk modulus of 29.7 GPa. Each 1% of volume changes a by 0.18%, b by −0.07% and c by 0.69%, and the angles too. The integral of the spin density's size, which is 0.32 μB per atom, changes by +1.13% when squeezed and by −1.24% when stretched, so d ln m/d ln V is −0.59.", "The remaining notes are on the crystal's structure and ground state.", "The magnetic order is undecided, since the lowest states are too close to rank with confidence.", "The crystal's O₂ or O₃ groups have unpaired electrons, which r²SCAN spreads into a band. The superoxides of K, Rb and Cs are really insulators (Kováčik et al., 2012, arXiv:1206.1423), and this crystal may well be one too."]}, "run_times": {"this_property": ["r²SCAN relaxation in a fixed cell, 11 runs (14 atoms, 504 k-points, spin-polarised): from 46 s (1 step) to 2.0 min (6 steps) on 16 vCPUs (AMD EPYC), summing to 16 min."]}}